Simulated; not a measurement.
{"formula": "Co(BC4N4)2·2H2O", "space_group": "C2", "property": "orbital make-up of the electronic states", "method": {"name": "r²SCAN+rVV10, with Löwdin's projections of the states", "program": "our DFT code", "known_error": "In our tests on 61 crystals, our DFT code and VASP agreed within 0.05 eV on a centre and 1 point on a share nine times in ten, but another choice of orbitals often changes a share by 10 to 60% of itself, and typically moves a centre by 0.1 eV, or by 0.3 for an early metal's d and 0.7 for a metal's p."}, "notes": ["Our DFT code projects the states on free atoms' orbitals, made orthogonal by Löwdin's method, and our own script averages over energy, so counts and shares are approximate.", "A shell's centre is the mean energy of the middle 80% of its filled states, over all its element's atoms, and its marks are the means around their 10% and 90% points. Its count includes its share of the bonds, so a formally empty shell has one too.", "What a shell has below the lowest energy that is counted, as in the 2s bands of N, O and F, is left out, so its count can be short.", "Energies are from the valence-band top, and states are counted down to −12 eV. A shell may have gaps between its marks, so its centre is a mean and needn't be a level. Weight in a distant band can pull a mark far out, and the centre too.", "The shares of the highest filled and the lowest empty state are means over any states that are degenerate with them. Those within 0.3 eV can differ, since a flatter band nearby can outweigh that state.", "The rest of the states lies in shells that aren't named, such as most elements' outer s, or in no orbital, as between the atoms. Most metals' empty p shells aren't projected on, so their neighbours' counts and shares take in part of that weight.", "The remaining notes are on the crystal's structure and ground state.", "Without a U, the gap in r²SCAN+rVV10 of a compound with moments on an open d shell can be several times too narrow.", "r²SCAN+rVV10 can choose the wrong magnetic order, or give one to a crystal that really has none."], "caution": "The crystal's structure or ground state is in some doubt; see the notes after the results.", "values": {"filled_shells": {"Co 3d": {"electrons_per_atom": 7.2, "centre_eV": -1.94, "lower_mark_eV": -5.7, "upper_mark_eV": -0.1}, "B 2p": {"electrons_per_atom": 2.3, "centre_eV": -7.56, "lower_mark_eV": -8.4, "upper_mark_eV": -4.6}, "C 2p": {"electrons_per_atom": 2.3, "centre_eV": -4.49, "lower_mark_eV": -8.1, "upper_mark_eV": -3.2}, "O 2p": {"electrons_per_atom": 5.1, "centre_eV": -4.87, "lower_mark_eV": -8.7, "upper_mark_eV": -2.2}, "N 2p": {"electrons_per_atom": 3.5, "centre_eV": -4.18, "lower_mark_eV": -6.6, "upper_mark_eV": -3.2}, "H 1s": {"electrons_per_atom": 0.4, "centre_eV": -8.13, "lower_mark_eV": -8.8, "upper_mark_eV": -5.7}}, "shares_within_0.3_eV_of_the_valence_band_top_percent": {"Co 3d": 88, "C 2p": 7, "O 2p": 3, "N 2p": 1, "the rest": 1}, "shares_within_0.3_eV_of_the_conduction_band_bottom_percent": {"Co 3d": 87, "C 2p": 6, "O 2p": 3, "N 2p": 1, "the rest": 1}, "shares_of_the_highest_filled_state_percent": {"Co 3d": 89, "O 2p": 5, "C 2p": 4, "N 2p": 1, "the rest": 1}, "shares_of_the_lowest_empty_state_percent": {"Co 3d": 87, "C 2p": 6, "O 2p": 3, "N 2p": 2, "the rest": 1}, "other_spins_edge_below_the_valence_band_top_eV": 0.83, "other_spins_edge_above_the_conduction_band_bottom_eV": 1.93, "top_and_bottom_have_opposite_spins": false}, "structure": {"cell": {"a": 15.045, "b": 12.2, "c": 9.134, "beta": 127.35}, "sites": [["Co", "4c", 0.2484, 0, 0.3772], ["B", "2a", 0, 0.714, 0], ["B", "2b", 0, 0.7811, 0.5], ["B", "4c", 0.0376, 0.251, 0.7837], ["C", "4c", 0.0423, 0.1592, 0.2323], ["C", "4c", 0.0428, 0.3422, 0.3624], ["C", "4c", 0.052, 0.6406, 0.9266], ["C", "4c", 0.0543, 0.8535, 0.6787], ["C", "4c", 0.093, 0.7034, 0.5256], ["C", "4c", 0.0938, 0.7931, 0.1566], ["C", "4c", 0.1107, 0.3026, 0.9833], ["C", "4c", 0.113, 0.198, 0.7358], ["O", "4c", 0.2384, 0.0157, 0.1404], ["O", "4c", 0.2472, 0.9945, 0.5963], ["N", "4c", 0.0917, 0.5892, 0.8743], ["N", "4c", 0.096, 0.9025, 0.8132], ["N", "4c", 0.1066, 0.0961, 0.2559], ["N", "4c", 0.1082, 0.4039, 0.4695], ["N", "4c", 0.1574, 0.6421, 0.5445], ["N", "4c", 0.1574, 0.8573, 0.26], ["N", "4c", 0.1608, 0.3412, 0.1277], ["N", "4c", 0.1649, 0.1562, 0.6973], ["H", "4c", 0.1897, 0.9705, 0.0302], ["H", "4c", 0.1984, 0.5392, 0.8568], ["H", "4c", 0.2209, 0.0544, 0.6327], ["H", "4c", 0.2212, 0.4365, 0.3102]], "relaxed_in": "r²SCAN+rVV10", "starting_structure": "a calculated one from the Open Quantum Materials Database"}, "ground_state": {"method": "r²SCAN+rVV10", "program": "our DFT code", "energy_above_hull_meV_per_atom": 466, "magnetic_order": "ferromagnetic", "kind_of_order_is_decided_in_this_method": false}, "notes_on_the_results": {"notes": ["The remaining notes are on the crystal's structure and ground state.", "The crystal's relaxation began in space group I-42d with 50 atoms in the primitive cell, and didn't keep that symmetry.", "The magnetic order is undecided, since the lowest states are too close to rank with confidence."]}, "run_times": {"this_property": ["Our DFT code, r²SCAN+rVV10 single point with density of states (100 atoms, 3×3×3 k-mesh, 144-point k-mesh for the density of states, spin-polarised): 22 min on 16 vCPUs (AMD EPYC)."]}}